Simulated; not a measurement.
{"formula": "BaTa6O16", "space_group": "Amm2", "property": "surface energy and band edges", "of": {"face": "(1 2 0)", "terminations": ["O, with O at 0.82 Å, half a plane of O at 1.15 Å, O at 1.30 Å, Ta2O at 1.54 Å, BaO (out of BaO2) at 1.92 Å and Ta2O at 2.29 Å beneath it as cut", "O (out of BaO2), with half a plane of O at 0.79 Å, O at 1.18 Å, Ta2O2 at 1.55 Å and O at 2.01 Å beneath it as cut"]}, "method": {"name": "r²SCAN on a slab", "program": "dft"}, "notes": ["The cut isn't flat, but goes round some atoms.", "The cut breaks 11.3 Ta–O (1.94 to 2.13 Å) and 3.1 Ba–O (2.68 to 2.75 Å) bonds per nm², for the two new faces together.", "The slab's two sides differ, so its energy and stress are their means, and any pair of numbers is in the order of the terminations.", "The slab is bare and stoichiometric. A learned potential (PET-OMat) chose its cut.", "The values leave out spin–orbit coupling.", "The remaining notes are on the crystal's structure and ground state.", "The gap in r²SCAN is typically 20 to 30% too narrow, by our tests."], "caution": "Some of these results are doubtful; see the notes after them.", "values": {"mean_surface_energy_J_per_m2": null, "ionisation_energy_eV": null, "electron_affinity_eV": null}, "structure": {"cell": {"a": 3.882, "b": 10.283, "c": 15.124}, "sites": [["Ba", "2a", 0, 0, -0.0001], ["Ta", "2b", 0.5, 0, 0.1943], ["Ta", "2b", 0.5, 0, 0.4074], ["Ta", "4e", 0.5, 0.1852, 0.5848], ["Ta", "4e", 0.5, 0.1858, 0.8334], ["O", "2a", 0, 0, 0.1856], ["O", "2a", 0, 0, 0.4032], ["O", "2b", 0.5, 0, 0.5427], ["O", "2b", 0.5, 0, 0.8777], ["O", "4d", 0, 0.1763, 0.8515], ["O", "4d", 0, 0.1908, 0.5812], ["O", "4e", 0.5, 0.1225, 0.2944], ["O", "4e", 0.5, 0.1269, 0.0951], ["O", "4e", 0.5, 0.1504, 0.7112], ["O", "4e", 0.5, 0.1983, 0.4473]], "relaxed_in": "r²SCAN", "starting_structure": "a calculated one from the Materials Project", "slab": {"atoms": 138, "thickness_A": 18.6, "surface_cell": {"a": 9.93, "b": 9.93, "gamma": 99.1}}}, "ground_state": {"method": "r²SCAN", "program": "dft", "energy_above_hull_meV_per_atom": 7, "magnetic_order": "none"}, "notes_on_the_results": {"notes": ["As cut, the slab has an electric field inside, from a polar cut or from charge that passes between its sides, and it wasn't relaxed. Another termination of this face needn't have one. Such a field tilts a slab's levels, and makes its energy depend on its thickness. So its figures are unreliable, and none is given as a value."], "on_the_method": {"known_error": "None applies, since it gives no value."}}, "run_times": {"this_property": ["The learned potential PET-OMat, first guess at the structure, which DFT may not use (23 atoms): 10 s on 4 vCPUs (Intel Xeon).", "The learned potential PET-OMat, screening and relaxations of candidate slabs, 5 runs (at most 128 atoms): from 2.2 min (1 face) to 12 min (12 faces) on 16 vCPUs, summing to 26 min.", "r²SCAN single point, 22 runs: from 34 s (69 atoms, 12 k-points, cell with vacuum) to 11 min (115 atoms, 56 k-points, cell with vacuum) on 16 vCPUs (AMD EPYC), summing to 62 min.", "r²SCAN single point, 7 runs: from 22 s (23 atoms, 60 k-points) to 59 s (23 atoms, 128 k-points) on 4 vCPUs (AMD EPYC), summing to 4.0 min.", "r²SCAN relaxation in a fixed cell, 2 runs (5 k-points, cell with vacuum): 56 s (69 atoms, 9 steps) and 2.6 min (115 atoms, 10 steps) on 16 vCPUs (AMD EPYC).", "r²SCAN single point with band energies (115 atoms, 16 k-points, bands at 21 k-points, cell with vacuum): 4.5 min on 16 vCPUs (AMD EPYC).", "r²SCAN single point with band energies, 2 runs (23 atoms, bands at 1 k-point): 19 s (32 k-points) and 29 s (54 k-points) on 4 vCPUs (AMD EPYC).", "HSE06 single point with band energies (23 atoms, 54 k-points, bands at 3 k-points): 48 s on 16 vCPUs (AMD EPYC).", "Together these used 26 vCPU-hours.", "These runs were for 7 cuts of its faces together."]}}